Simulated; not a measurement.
{"formula": "GaTaO4", "space_group": "Pna2_1", "property": "relaxed structure and formation energy", "method": {"name": "r²SCAN", "program": "dft", "known_error": "On oxides and halides in our tests, it missed measured formation enthalpies by 0.07 eV per atom and volumes by 1% on average. Its competing phases and elements may have used any of our builds. Put on one zero, their energies agreed within 0.13 meV per atom in nine of ten, but about one magnetic run in fifty ended in another state."}, "notes": ["A learned potential took the relaxation's first steps, and DFT finished it. No distortion of lower symmetry was looked for, except any that an order of spins or orbitals brings, so the crystal may be unstable against one.", "The values with spin–orbit coupling rest on a further run, with no atom moved. All the others leave it out.", "The hull is built from a list of measured and predicted phases of these elements, in the same method. Most of those were relaxed by a learned potential and then loosely by DFT, which in a few left the potential's cell as it was.", "In our tests the cohesive energies of 22 transition metals missed by 0.4 eV per atom on average, and a compound carries its elements' errors in proportion.", "A label such as O1 counts that element's sites, in the structure's order.", "The formation energy is relative to α-Ga, bcc Ta and O₂ molecules.", "In a wide-gap oxide of Ti, V, Nb, Ta, Mo or W, the gap in r²SCAN is typically 0 to 15% below the measured edge of absorption, by our tests."], "values": {"formation_energy_eV_per_atom": -2.656, "energy_above_hull_meV_per_atom": 32, "cohesive_energy_eV_per_atom": 6.35, "band_gap_eV": 3.78, "gap_is_direct": false, "least_direct_gap_eV": 3.87, "density_g_per_cm3": 8.18, "volume_Å3_per_atom": 10.65, "magnetic_order": "none", "formation_energy_with_spin_orbit_eV_per_atom": -2.653, "band_gap_with_spin_orbit_eV": 3.72, "least_direct_gap_with_spin_orbit_eV": 3.81, "dimensions_of_bonding": 3, "is_polar": true, "nearest_neighbours_Å": {"Ga–O": 1.89, "Ta–O": 1.91}, "neighbours": {"Ga": "6 O at 1.89 to 2.13 Å [GaO₆ octahedron, uneven bonds, angles 78 to 105°]", "Ta": "6 O at 1.91 to 2.14 Å [TaO₆ octahedron, uneven bonds, angles 77 to 104°]", "O1": "2 Ta at 1.94 and 2.14 Å and 1 Ga at 1.98 Å", "O2": "2 Ta at 1.93 and 2.04 Å and 1 Ga at 2.13 Å", "O3": "2 Ga at 1.89 and 1.95 Å and 1 Ta at 2.02 Å", "O4": "1 Ta at 1.91 Å and 2 Ga at 1.94 and 2.12 Å"}, "shortest_distances_of_other_pairs_Å": {"Ga–Ta": 3.08, "Ga–Ga": 3.42, "Ta–Ta": 3.54}, "lowest_mixture_of_other_formulas": [{"formula": "Ta2O5", "space_group": "C2/c", "share_of_atoms": 0.583, "formation_energy_eV_per_atom": -3.09, "structure_is_by_analogy": true}, {"formula": "Ga2O3", "space_group": "C2/m", "share_of_atoms": 0.417, "formation_energy_eV_per_atom": -2.087, "structure_is_from": "the Materials Project"}], "energy_above_that_mixture_meV_per_atom": 17}, "measured": ["Measured on GaTaO4 (P2/c): band gap 4.61 eV (powder, diffuse reflectance)."], "structure": {"cell": {"a": 5.57, "b": 9.259, "c": 4.956}, "sites": [["Ga", "4a", 0.0677, 0.1208, 0], ["Ta", "4a", 0.0834, 0.6273, 0.0176], ["O", "4a", 0.1222, 0.2372, 0.3297], ["O", "4a", 0.1371, 0.5089, 0.675], ["O", "4a", 0.1389, 0.0131, 0.6716], ["O", "4a", 0.1463, 0.7412, 0.3314]], "relaxed_in": "r²SCAN", "before_relaxation": {"source": "a calculated one from the Materials Project", "space_group": "Pna2_1", "cell": {"a": 5.641, "b": 9.376, "c": 5.004}, "sites": [["Ga", "4a", 0.0651, 0.1202, 0], ["Ta", "4a", 0.0804, 0.6273, 0.0174], ["O", "4a", 0.1238, 0.2372, 0.3304], ["O", "4a", 0.1375, 0.5084, 0.678], ["O", "4a", 0.1415, 0.0132, 0.6723], ["O", "4a", 0.1452, 0.7405, 0.3301]]}}, "notes_on_the_results": {"notes": ["Through its 6 O, Ga shares edges with 2 Ta, and corners with 4 Ga (Ga–O–Ga 126 to 130°) and 4 Ta. Through its 6 O, Ta shares edges with 2 Ga, and corners with 4 Ga and 4 Ta (Ta–O–Ta 123 to 126°).", "The crystal lies 32 meV per atom above another structure of this formula, one built by analogy with a form of InTaO₄, in space group P2/c. That structure has a formation energy of −2.687 eV per atom and 10.6 Å³ per atom, and is listed with 12 atoms in its primitive cell. On its own mesh of k-points, that structure's gap is 4.1 eV in r²SCAN.", "No moments survive from a start with parallel spins.", "The band gap is indirect, from Γ to a point near k = (0, 0.3, 0.44). The least direct gap lies at a point near k = (0, 0, 0.4). Here k is in the reciprocal axes of the conventional cell."]}, "run_times": {"relaxation_and_ground_state": ["The learned potential PET-MAD, first guess at the structure, which DFT may not use (24 atoms): 16 s on 4 vCPUs (AMD EPYC).", "r²SCAN single point, 3 runs (24 atoms): from 13 s (24 k-points) to 33 s (150 k-points) on 4 vCPUs (AMD EPYC), summing to 70 s.", "r²SCAN relaxation (24 atoms, 36 k-points, 6 steps): 12 s on 16 vCPUs (AMD EPYC).", "r²SCAN single point with band energies, 2 runs (24 atoms, 36 k-points): 9 s (bands at 36 k-points) and 16 s (bands at 71 k-points) on 16 vCPUs (AMD EPYC).", "r²SCAN single point with band energies, 2 runs (24 atoms, 36 k-points): 16 s (bands at 7 k-points) and 26 s (bands at 25 k-points) on 4 vCPUs (AMD EPYC).", "r²SCAN+SOC single point with band energies (24 atoms, 24 k-points, bands at 16 k-points): 25 s on 16 vCPUs (AMD EPYC).", "Together these used 25 vCPU-minutes."]}}